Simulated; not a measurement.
{"formula": "CaV0.875Sn0.125O3", "space_group": "Pnma", "property": "random alloy", "of": {"alloy": "CaV1-xSnxO3", "x": 0.125}, "method": {"name": "r²SCAN+U (U = 1 eV on V) on a special quasirandom cell of 80 atoms, at 0 K and without the entropy of mixing; the gap is HSE06's without spin–orbit coupling, from that cell's highest filled level to its lowest empty one", "program": "The DFT code, and icet 4.0 for the arrangement", "known_error": "In our tests on seven magnetic oxides of Ti or V, HSE06's gap was 0.9 to 2.2 eV wider than the measured one."}, "notes": ["The gap is that of one small arrangement, whose outermost levels may lie on a few atoms, so it can differ in a larger cell.", "In our tests two codes' mixing energies differed by up to 1.3 meV per atom, which here would be 0.06 eV in the interaction parameter.", "HSE06 can hold up the moments of an open d shell, and open a false gap in a compound that is really a metal, or make a real gap far too wide.", "r²SCAN+U can choose the wrong magnetic order for an end member, or give one to a crystal that really has none.", "The cell holds only 2 Sn atoms, so it is a rough stand-in for a random alloy.", "The distances are means over each shared site's 6 nearest atoms.", "The formation energy is relative to fcc Ca, V's fitted energy, grey Sn and O₂'s fitted energy."], "caution": "Some of these results are doubtful; see the notes after them.", "structure": {"cell": {"a": 5.363, "b": 7.683, "c": 5.332}, "sites": [["Ca", "4c", 0.0383, 0.25, 0.4943], [{"V": 0.875, "Sn": 0.125}, "4a", 0, 0, 0], ["O", "4c", 0.4803, 0.25, 0.5735], ["O", "8d", 0.2165, 0.5376, 0.701]], "relaxed_in": "r²SCAN+U", "starting_structure": "one between the relaxed CaVO3 and CaSnO3, both begun in the structure of CaVO3, which is a calculated one from the Materials Project"}, "values": {"band_gap_eV": 1.93, "mixing_energy_meV_per_atom": 9.7, "interaction_parameter_eV_per_shared_site": 0.443, "formation_energy_eV_per_atom": -2.889, "net_spin_moment_μB_per_atom": null, "mean_sizes_of_spin_moments_in_atomic_spheres_μB": {"V": 0.76}, "density_g_per_cm3": 4.46, "volume_Å3_per_atom": 10.99, "volume_above_vegards_law_percent": 0.2, "mean_nearest_neighbour_distances_Å": {"V–O": 1.94, "Sn–O": 2.03}}, "ground_state": {"method": "r²SCAN+U", "program": "dft", "energy_above_hull_meV_per_atom": 12}, "notes_on_the_results": {"notes": ["The cell's spins were started in the antiferromagnetic order that was found for CaVO3, with its ions' orbitals filled as in the end members. No other start was tried, so a lower state may exist, and a real alloy's spins may be disordered. The mixing energy is taken from each end member's own lowest state, which for CaSnO3 has no moments.", "The cell's net moment of 0.03 μB per atom doesn't count as a value, since it depends on how this one arrangement shares the atoms between the two directions of spin.", "A U can give moments to a compound with one d electron that really has none, as it does the metal SrVO₃, and VO₂, whose ions really pair. An end member here has similarly small moments, so the alloy's values may share that doubt.", "The structure is the supercell's average, in CaVO3's symmetry, and the atoms lie up to 0.20 Å from its sites. A learned potential took the relaxation's first steps, and DFT finished it."]}, "run_times": {"this_property": ["r²SCAN+U single point, 5 runs (20 atoms): from 13 s (150 k-points, light settings) to 21 s (36 k-points, spin-polarised) on 4 vCPUs (AMD EPYC), summing to 77 s.", "r²SCAN+U single point, 23 runs (spin-polarised): from 10 s (20 atoms, 192 k-points, light settings) to 14 min (80 atoms, 48 k-points) on 16 vCPUs, summing to 24 min.", "r²SCAN+U search for the lowest filling of the orbitals, 2 runs (20 atoms, 18 k-points, spin-polarised, light settings): 15 s to 5.1 min each on 4 vCPUs (AMD EPYC).", "r²SCAN+U relaxation, 3 runs (spin-polarised): from 18 s (20 atoms, 96 k-points, 10 steps) to 7.1 min (80 atoms, 3×3×3 k-mesh, 6 steps) on 16 vCPUs (AMD EPYC), summing to 8.1 min.", "r²SCAN+U single point with band energies, 3 runs (20 atoms, 200 k-points, spin-polarised): from 16 s (bands at 10 k-points) to 32 s (bands at 181 k-points) on 16 vCPUs (AMD EPYC), summing to 73 s.", "The learned potential PET-MAD, first guess at the structure, which DFT may not use (20 atoms): 13 s on 4 vCPUs (AMD EPYC).", "r²SCAN single point, 3 runs (20 atoms): from 16 s (75 k-points, spin-polarised) to 23 s (150 k-points) on 4 vCPUs (AMD EPYC), summing to 56 s.", "r²SCAN relaxation, 3 runs (20 atoms): from 10 s (24 k-points, 2 steps) to 17 s (36 k-points, 6 steps) on 4 vCPUs (AMD EPYC), summing to 41 s.", "r²SCAN single point with band energies (20 atoms, 150 k-points, bands at 71 k-points): 15 s on 16 vCPUs (AMD EPYC).", "r²SCAN single point with band energies (20 atoms, 150 k-points, bands at 8 k-points): 23 s on 4 vCPUs (AMD EPYC).", "The learned potential PET-OMat, relaxations of the shaken end members, with the choice of their supercell (80 atoms): 25 s on 4 vCPUs (Intel Xeon).", "icet and the learned potential PET-OMat, search for a special quasirandom structure, and its relaxation to start DFT from (80 atoms): 29 s on 4 vCPUs (Intel Xeon).", "r²SCAN+U relaxation, unconverged (80 atoms, 3×3×3 k-mesh, spin-polarised, 6 steps): 12 min on 16 vCPUs (AMD EPYC).", "r²SCAN+U single point with band energies (80 atoms, 48 k-points, bands at 119 k-points, spin-polarised): 48 min on 16 vCPUs (AMD EPYC).", "r²SCAN+U single point with band energies (80 atoms, 48 k-points, bands at 59 k-points, spin-polarised): 17 min on 32 vCPUs (AMD EPYC).", "HSE06 single point with band energies (80 atoms, 8 k-points, bands at 3 k-points, spin-polarised): 9.1 min on 32 vCPUs (AMD EPYC).", "Together these used 40 vCPU-hours.", "Its runs, timed or not, include those on its pure end members."]}}